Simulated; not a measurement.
{"formula": "C5H3AgBrNO3S", "space_group": "C2/c", "property": "spin–orbit splittings at the band edges", "method": {"name": "r²SCAN with spin–orbit coupling", "program": "dft", "known_error": "In our tests on 11 semiconductors with no atom heavier than tellurium, r²SCAN's split-off energies were typically 5% under the measured ones (in Carrier and Wei, arXiv:cond-mat/0403409), while its gaps are usually too narrow, and its spin splittings have had only one test against measurement (Sakano et al., arXiv:1205.3005)."}, "notes": ["The bands, and so the gap, were made self-consistent with spin–orbit coupling, with no atom moved.", "The crystal has an inversion, which with time reversal keeps every level twofold, so no band's spins are split.", "Coordinates of k are in the reciprocal axes of the conventional cell.", "The remaining notes are on the crystal's structure and ground state.", "r²SCAN+rVV10 puts Cu's and Ag's filled d levels too high, so such a compound's gap is typically 0.6 to 1.1 eV too narrow, and can close."], "values": {"r²SCAN_gap_without_the_coupling_eV": 2.6, "r²SCAN_gap_with_the_coupling_eV": 2.57, "valence_top_at": "near k = (0.96, 0.46, 0.04)", "conduction_bottom_at": "Γ", "valence_spin_splitting_meV": 0, "valence_spin_splitting_coefficient_α_eV_Å": 0, "conduction_spin_splitting_meV": 0, "conduction_spin_splitting_coefficient_α_eV_Å": 0}, "structure": {"cell": {"a": 19.38, "b": 5.032, "c": 15.946, "beta": 110.29}, "sites": [["Ag", "8f", 0.1751, 0.2154, 0.4913], ["C", "8f", 0.0633, 0.3414, 0.1468], ["C", "8f", 0.0895, 0.4431, 0.0828], ["C", "8f", 0.0895, 0.4383, 0.2334], ["C", "8f", 0.1424, 0.3635, 0.7528], ["C", "8f", 0.1665, 0.2681, 0.6859], ["O", "8f", 0.1316, 0.3455, 0.9095], ["O", "8f", 0.1827, 0.0426, 0.3604], ["O", "8f", 0.2451, 0.1354, 0.1008], ["N", "8f", 0.1398, 0.3633, 0.6026], ["H", "8f", 0.0708, 0.3686, 0.0149], ["H", "8f", 0.0708, 0.361, 0.285], ["H", "8f", 0.2073, 0.1119, 0.6979], ["S", "8f", 0.1814, 0.2497, 0.8651], ["Br", "8f", 0.0085, 0.068, 0.3831]], "relaxed_in": "r²SCAN+rVV10", "starting_structure": "a measured one from the Crystallography Open Database"}, "ground_state": {"method": "r²SCAN+rVV10", "program": "dft", "energy_above_hull_meV_per_atom": 323, "magnetic_order": "none"}, "notes_on_the_results": {"notes": ["Without the coupling, neither edge is a threefold level that lies clear of the other bands, so no split-off energy is given."]}, "run_times": {"this_property": ["r²SCAN single point, 2 runs (60 atoms): 10 s (25 k-points) and 25 s (54 k-points) on 16 vCPUs (AMD EPYC).", "r²SCAN single point with band energies, 2 runs (60 atoms, 25 k-points): 17 s (bands at 20 k-points) and 26 s (bands at 37 k-points) on 16 vCPUs (AMD EPYC).", "r²SCAN+SOC single point with band energies (60 atoms, 25 k-points, with a search for the band edges over many further k-points): 47 s on 16 vCPUs (AMD EPYC).", "Together these used 33 vCPU-minutes."]}}